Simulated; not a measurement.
{"formula": "C2H8N8O6", "space_group": "P-1", "property": "relaxed structure and formation energy", "method": {"name": "r²SCAN+rVV10", "program": "dft", "known_error": "On molecular and organic crystals with hydrogen in our tests, none with a Hubbard U, it put 14 formation energies 0.1 eV per atom below their measured enthalpies, and made volumes 5% too small, on average. Its competing phases and elements may have used any of our builds. Put on one zero, their energies agreed within 0.13 meV per atom in nine of ten, but about one magnetic run in fifty ended in another state."}, "notes": ["The hull is built from a list of measured and predicted phases of these elements, in the same method. Most of those were relaxed by a learned potential and then loosely by DFT, which in a few left the potential's cell as it was.", "The formation energy leaves out zero-point energy, which matters with so much hydrogen, and in our tests those of compounds rich in N–H bonds lay 0.06 to 0.19 eV per atom below their measured enthalpies.", "The cohesive energy is relative to free atoms, and not to free molecules.", "An organic compound can lie far above the hull and still keep, since its bonds change only over high barriers.", "The groups are judged by their atoms' distances, and leave out bonds to metals.", "A label such as C1 counts that element's sites, in the structure's order.", "The formation energy is relative to graphite, H₂ molecules, O₂ molecules and N₂ molecules.", "Our list of phases has no other structure of this formula, so none was compared."], "caution": "Some of these results are doubtful; see the notes after them.", "values": {"formation_energy_eV_per_atom": -0.198, "energy_above_hull_meV_per_atom": 555, "cohesive_energy_eV_per_atom": 3.93, "band_gap_eV": 1.91, "gap_is_direct": false, "least_direct_gap_eV": 1.92, "density_g_per_cm3": 1.93, "volume_Å3_per_atom": 8.59, "magnetic_order": "none", "covalent_groups_of_non_metals_per_formula_unit": {"C2N6O4": 1, "H4NO": 2}, "dimensions_of_bonding": 0, "is_polar": false, "nearest_neighbours_Å": {"H–O": 1.01, "H–N": 1.03, "O–N": 1.24, "N–N": 1.3, "C–N": 1.35}, "neighbours": {"C1 and C2": "2 N at 1.35 to 1.39 Å and 1 C at 1.41 Å", "H1": "1 O at 1.01 Å, facing 1 O at 1.61 Å (O–H···O 176°)", "H2": "1 O at 1.02 Å, facing 1 N at 1.61 Å (O–H···N 162°)", "H3 and H6": "1 N at 1.03 Å, facing 1 O at 1.86 to 1.93 Å (N–H···O 163°)", "H4": "1 N at 1.06 Å, facing 1 N at 1.73 Å (N–H···N 172°)", "H5": "1 N at 1.03 Å, facing 1 O at 2.02 Å (N–H···O 168°)", "H7 and H8": "1 N at 1.03 Å, facing 1 N at 2.03 to 2.15 Å (N–H···N 134 to 141°)", "O1 and O3": "1 H at 1.01 to 1.02 Å and 1 N at 1.40 to 1.41 Å", "O2, O4, O5 and O6": "1 N at 1.24 to 1.27 Å", "N1": "2 O at 1.24 and 1.25 Å (122° apart) and 1 C at 1.39 Å", "N2, N3 and N6": "1 N at 1.30 to 1.35 Å and 1 C at 1.35 to 1.36 Å (N–N–C 106 to 119°)", "N4": "2 O at 1.26 and 1.27 Å and 1 N at 1.31 Å", "N5 and N7": "3 H at 1.03 to 1.06 Å and 1 O at 1.40 to 1.41 Å", "N8": "2 N at 1.30 and 1.35 Å (113° apart)"}, "lowest_mixture_of_other_formulas": [{"formula": "NH4HCO3", "space_group": "Pccn", "share_of_atoms": 0.556, "formation_energy_eV_per_atom": -0.965, "structure_is_from": "the Materials Project"}, {"formula": "N2", "space_group": "P4_2/mnm", "share_of_atoms": 0.278, "formation_energy_eV_per_atom": -0.047, "structure_is_from": "the Materials Project"}, {"formula": "CO2", "space_group": "Pa-3", "share_of_atoms": 0.083, "formation_energy_eV_per_atom": -1.384, "structure_is_from": "the Materials Project"}, {"formula": "H2O", "space_group": "R-3", "share_of_atoms": 0.083, "formation_energy_eV_per_atom": -1.067, "structure_is_from": "the Materials Project"}], "energy_above_that_mixture_meV_per_atom": 555}, "measured": ["Measured at 153 K: a = 3.909 Å, b = 7.562 Å, c = 14.930 Å, α = 95.81°, β = 91.52° and γ = 101.79° (Liu et al., Journal of Materials Chemistry A, 2015; COD 7236064). The relaxed volume is 4.0% smaller. In the measured cell, the relaxed fractional coordinates put every atom but H within 0.09 Å of its measured place, and every H within 0.21 Å. A measured place of H is often rough, above all where it was found with X-rays, which hardly see H and put it too near the atom that it is bonded to.", "Measured: volume 8.94 Å³/atom (153 K, diffraction)."], "structure": {"cell": {"a": 3.881, "b": 7.33, "c": 14.834, "alpha": 95.66, "beta": 91.93, "gamma": 100.64}, "sites": [["C", "2i", 0.0374, 0.2184, 0.2598], ["C", "2i", 0.157, 0.307, 0.1831], ["H", "2i", 0.2353, 0.8276, 0.2229], ["H", "2i", 0.2987, 0.4227, 0.6201], ["H", "2i", 0.3421, 0.1371, 0.5283], ["H", "2i", 0.3327, 0.2751, 0.4407], ["H", "2i", 0.3422, 0.673, 0.4744], ["H", "2i", 0.3732, 0.7801, 0.043], ["H", "2i", 0.3581, 0.1134, 0.868], ["H", "2i", 0.5076, 0.6513, 0.123], ["O", "2i", 0.1421, 0.7996, 0.158], ["O", "2i", 0.1964, 0.3667, 0.0365], ["O", "2i", 0.1786, 0.3788, 0.5572], ["O", "2i", 0.1976, 0.9317, 0.5908], ["O", "2i", 0.2155, 0.8572, 0.9309], ["O", "2i", 0.4075, 0.8696, 0.3248], ["N", "2i", 0.0421, 0.2703, 0.0921], ["N", "2i", 0.2298, 0.9317, 0.7441], ["N", "2i", 0.2392, 0.3156, 0.3305], ["N", "2i", 0.3336, 0.995, 0.6683], ["N", "2i", 0.396, 0.2718, 0.5104], ["N", "2i", 0.4184, 0.4523, 0.2098], ["N", "2i", 0.4397, 0.7768, 0.1106], ["N", "2i", 0.4609, 0.4541, 0.2973]], "relaxed_in": "r²SCAN+rVV10", "before_relaxation": {"source": "a measured one from the Crystallography Open Database", "space_group": "P-1", "cell": {"a": 3.909, "b": 7.562, "c": 14.93, "alpha": 95.81, "beta": 91.52, "gamma": 101.79}, "sites": [["C", "2i", 0.0379, 0.2147, 0.2596], ["C", "2i", 0.1512, 0.3031, 0.1841], ["H", "2i", 0.214, 0.815, 0.22], ["H", "2i", 0.283, 0.413, 0.6099], ["H", "2i", 0.341, 0.155, 0.5307], ["H", "2i", 0.341, 0.269, 0.4484], ["H", "2i", 0.371, 0.677, 0.4769], ["H", "2i", 0.376, 0.767, 0.0541], ["H", "2i", 0.386, 0.133, 0.8656], ["H", "2i", 0.487, 0.665, 0.1296], ["O", "2i", 0.1338, 0.7901, 0.1603], ["O", "2i", 0.1803, 0.3643, 0.0379], ["O", "2i", 0.1823, 0.3777, 0.5562], ["O", "2i", 0.2013, 0.9336, 0.5917], ["O", "2i", 0.2198, 0.8616, 0.9299], ["O", "2i", 0.4141, 0.8629, 0.3244], ["N", "2i", 0.032, 0.2659, 0.0929], ["N", "2i", 0.2289, 0.9383, 0.7448], ["N", "2i", 0.238, 0.3095, 0.33], ["N", "2i", 0.3312, 0.9992, 0.6693], ["N", "2i", 0.3942, 0.2701, 0.5101], ["N", "2i", 0.4101, 0.4485, 0.2098], ["N", "2i", 0.4355, 0.7695, 0.1148], ["N", "2i", 0.4575, 0.4496, 0.2974]]}}, "notes_on_the_results": {"notes": ["DFT reaches this structure both by itself and after a learned potential has taken the relaxation's first steps. No distortion of lower symmetry was looked for, except any that an order of spins or orbitals brings, so the crystal may be unstable against one.", "The strongest bonds, judged by their lengths, form separate C₂O₄N₆ and NH₃OH groups, and the shortest contact between those is H–N at 1.61 Å. Between atoms other than H it is O–N at 2.60 Å.", "The relaxed crystal is itself among the listed phases, and the Materials Project or the COD lists a sample in its space group.", "No moments survive from a start with parallel spins.", "The band gap is indirect, from the zone-boundary point k = (0.5, 0, −0.5) to Γ. The least direct gap lies at the zone-boundary point k = (0.5, 0, −0.5). Here k is in the reciprocal axes of the conventional cell.", "In our tests on crystals of molecules, so narrow a gap in r²SCAN+rVV10 was typically 25 to 40% narrower than HSE06's, which may itself be too narrow."]}, "run_times": {"relaxation_and_ground_state": ["The learned potential PET-MAD, first guess at the structure, which DFT may not use (48 atoms): 21 s on 4 vCPUs (Intel Xeon).", "r²SCAN+rVV10 single point, 2 runs (48 atoms, 24 k-points, spin-polarised): 10 to 17 s each on 16 vCPUs (AMD EPYC).", "r²SCAN+rVV10 relaxation, 4 runs (48 atoms): from 18 s (16 k-points, 12 steps) to 27 s (24 k-points, 13 steps) on 16 vCPUs, summing to 86 s.", "r²SCAN+rVV10 single point with band energies, 2 runs (48 atoms, 24 k-points): 7 s (bands at 15 k-points) and 16 s (bands at 95 k-points) on 16 vCPUs (AMD EPYC).", "Together these used 38 vCPU-minutes."]}}